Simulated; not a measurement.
{"property": "hyperfine couplings of a paramagnetic defect, as ESR and ENDOR would see them", "host": "germanium", "formula": "Ge", "defect": "Ag on a site of Ge", "symbol": "Ag_Ge", "charge": -1, "spin_S": "1", "method": "Every coupling is calculated by DFT, and not measured, in the plane-wave PAW program VASP 6.6.1 (a patched build), with the tensors as in Szász, Hornos, Marsman and Gali (Phys. Rev. B 88, 075202). Each is under its method's name: the screened hybrid HSE06; DD-PBE0, an unscreened hybrid with a share of 1/ε∞ = 0.065 of exact exchange (with ε∞ from HSE06 in our DFT code); the meta-GGA r²SCAN; or the GGA PBEsol. With less exact exchange a trapped carrier tends to spread further. The cell has 216 sites, on the measured lattice (at 298 K, doi:10.1107/S0021889875010965), with one mean-value k-point, a cutoff of 400 eV and the PAW files Ag_sv_GW and Ge_GW. The starting structure and the spin came from an earlier search over sites, shapes and spins, in r²SCAN and HSE06 in our DFT code. HSE06 relaxed it at that spin, aiming at forces under 0.05 eV/Å. Each method was then made self-consistent at that one structure and spin, from HSE06's orbitals. To show the one k-point's error, which is probably smaller in the hybrids, PBEsol was also run on a 2×2×2 Monkhorst–Pack mesh. The contact term includes VASP's perturbative term for the core's polarisation at Ag, which VASP finds with a GGA's potential in every method. It leaves out the frozen core's polarisation at Ge. No quadrupole coupling is given for Ge, as the field gradient there depends too much on the PAW file or on spin–orbit coupling. No zero-field splitting is given, since this method can't give one for spins on heavier atoms or on separate anions. The calculation is scalar-relativistic, with no spin–orbit coupling, and so has no g shift and no orbital term. It has no vibrations either. Nuclear spins, moments and abundances are from EasySpin's table, after Stone (IAEA INDC(NDS)-0658 and 0650).", "lab_check": "For transition-metal guests' own nuclei, the method missed its check against 28 measured couplings: HSE06's median error in a coupling's size was 39%, with 8 within 30%. DD-PBE0's was 39%, r²SCAN's 51% and PBEsol's 48%. Even the 16 d³ and d⁵ ions of V to Fe, which have little orbital moment, were all too small in size in HSE06, by 30 to 57%. The 5 d⁷ and d⁸ ions of Co, Ni and Cu, whose orbital term is left out, were all too large, by 15 to 216%. For nuclei other than transition-metal guests' own, the method passed its check against 73 measured couplings of 45 centres: HSE06's median error in a coupling's size was 7%, with 65 within 30%. DD-PBE0's was 7%, r²SCAN's 10% and PBEsol's 19%. HSE06's median error in 16 measured quadrupole couplings' sizes was 8%, and 58 of 71 centres had the point group of their source's model. Signs weren't checked, and many of the measured values were read from abstracts or from others' tables. Another 8 measured centres have no finished calculation.", "known_error": "In tests in HSE06 on a few centres, the largest coupling of the atom with the most spin changed by up to 7% in a cell twice as large (5 centres, in SiC, AlN, Si₃N₄ and HfO₂), by up to 3% with a higher cutoff and finer grids (9 centres), and by under 1% when relaxed further (10). In the first two of those tests, weaker couplings changed by up to 11% and 6%. All of those were at the Γ point. For five more centres in smaller cells of InGaZnO₄, In₂O₃ and ZnO, three of them at a mean-value point, the higher cutoff and finer grids changed none by over 4%. In narrower gaps the spin reaches further, and the errors are larger: for Se⁺ in Si, in PBEsol, 512 sites on a mesh changed the nearest Si's coupling by about 20%, and a weaker one by over a factor of two. Each PAW file was tested on a few small radicals or free ions, against all-electron X2C in PySCF in the same functional, with the coupling's operator by our own code. Each isotope below has VASP's error in a for the worst test with s-like spin, and for the worst with pure p or d spin, whose a comes from polarisation alone, where there was such a test. Those errors are percentages of the all-electron HSE06 value, and a positive one lies on the side away from zero. With p or d spin, much of r²SCAN's and PBEsol's difference from HSE06 in a is this error in the core's treatment, so b and the atoms' spins compare the functionals more fairly. The field gradients weren't tested in that way. Quadrupole couplings of B, Zn, Ga, Ge and In may be somewhat off. Searching 47 defects again, with three times the random moves, found a state that was over 0.1 eV lower at 5 of their 154 stable charges (3%), all in oxides.", "definitions": "Couplings are for H = S·A·I, with the state's whole spin S, and include the sign of the isotope's magnetic moment. The isotropic part a is the contact term. The axial part b is half of the dipolar principal value of largest size, so an axial tensor has a + 2b along its axis and a − b across it. At g = 2, 28.0 MHz splits a line by 1 mT. Vzz is the electric field gradient's principal value of largest size, and η is |Vxx − Vyy|/|Vzz|. In the methods other than HSE06, b and Vzz are from the principal values whose axes lie nearest to HSE06's. An atom's spin is the net spin, in electrons, of all the space that is nearer to it than to any other atom, so a vacancy's is shared among its neighbours. The parts by angular momentum are those within its PAW sphere, which misses much of a diffuse orbital and can take in some of a neighbour's. Places are in Å from the defect's middle. They and the axes are in the Cartesian frame of the primitive cell below. A small v is a vacancy.", "notes": ["Another state, with S = 0, was relaxed too, and in HSE06 lies 0.05 eV above this one, which is too close to tell which is the ground state.", "In PBEsol on the mesh a level is partly filled, or a filled one lies above an empty one, so there the state isn't a gapped ground state at this spin.", "In PBEsol the largest coupling of the atom with the most spin differs between the one k-point and the mesh by 68% of the larger, so the other methods' values may be rough too.", "Spin lies in the d shell of Ag. Except in high-spin d⁵ and octahedral d³, the missing orbital term can change its couplings by up to a factor of three, or even their sign."], "structure_in_HSE06": {"in_words": "One Ag lies on a 4-fold site of Ge, with 4 Ge at 2.44 to 2.49 Å.", "atoms_as_element_x_y_z_spin": ["Ag 0.00 0.00 0.00 0.27", "Ge -1.41 -1.41 1.41 0.01", "Ge -1.37 1.46 -1.47 0.23", "Ge 1.46 -1.37 -1.47 0.23", "Ge 1.46 1.46 1.38 0.23"]}, "spin_on_all_atoms_by_element": {"HSE06": {"Ag": 0.27, "Ge": 1.73}, "DD-PBE0": {"Ag": 0.23, "Ge": 1.77}, "r²SCAN": {"Ag": 0.25, "Ge": 1.75}, "PBEsol": {"Ag": 0.21, "Ge": 1.79}, "PBEsol on the mesh": {"Ag": 0.21, "Ge": 1.79}}, "isotopes": {"¹⁰⁷Ag": {"I": "1/2", "γ/2π_MHz/T": -1.731, "natural_abundance_percent": 51.839, "tests_on_radicals": {"with pure d spin": {"all_electron_a_in_HSE06_MHz": 108, "VASP's_error_percent": {"HSE06": 2}}, "with s-like spin": {"all_electron_a_in_HSE06_MHz": -1759, "VASP's_error_percent": {"HSE06": 1, "r²SCAN": 1, "PBEsol": 0}}, "VASP's_error_in_b_in_HSE06_percent": 1}}, "⁷³Ge": {"I": "9/2", "γ/2π_MHz/T": -1.49, "Q_barn": -0.19, "natural_abundance_percent": 7.73, "tests_on_radicals": {"with s-like spin": {"all_electron_a_in_HSE06_MHz": -209, "VASP's_error_percent": {"HSE06": 1, "r²SCAN": -2, "PBEsol": 1}}, "with pure p spin": {"all_electron_a_in_HSE06_MHz": -60.2, "VASP's_error_percent": {"HSE06": -3, "r²SCAN": -14, "PBEsol": 0}}, "VASP's_error_in_b_in_HSE06_percent": 1}}}, "about_the_shells": "No symmetry was imposed on the runs. The approximate point group has those of the crystal's operations that keep the nearby atoms within 0.07 Å (0.2 Å in a flexible network, if its bonds match), and the main spins and their couplings within 15%, in HSE06 or on a mesh if one was run. Spins and tensors are averaged over it, since the supercell and its k-point often have less symmetry than the defect. Where they split like nuclei by more than that, the group found is too low. A shell is the nuclei of one element that lie about as far from the defect's middle and whose principal values match within about 5% of the largest, by symmetry or by chance. Its values are their mean, and its place, neighbours and axis are those of one of them. Only the defect's own atoms, those with the most spin and the most strongly coupled are given, and none that lies nearly as close to the defect's image in the next cell. The values are for one frozen structure, whose spin can be gathered on fewer atoms than ESR finds. A real centre that hops or tunnels between like distortions shows their average, and one on another of the host's sites may differ.", "approximate_point_group": "C3v", "shells": [{"nucleus": "¹⁰⁷Ag", "count": 1, "role": "the defect's own and the one with the most spin in HSE06", "caution": "Some of these results are doubtful; see the notes after them.", "place_Å": "0.00 0.00 0.00", "neighbours": "4 Ge at 2.44 to 2.49 Å", "spin_on_each_atom": {"HSE06": 0.266, "DD-PBE0": 0.234, "r²SCAN": 0.25, "PBEsol": 0.211, "PBEsol on the mesh": 0.21}, "spin_in_its_sphere_in_HSE06": {"s": -0.003, "p": 0.042, "d": 0.066}, "isotropic_a_MHz": {"HSE06": 14.5, "DD-PBE0": 7.93, "r²SCAN": 14.7, "PBEsol": 2.96, "PBEsol on the mesh": 2.9}, "core's_part_of_a_in_HSE06_MHz": 1.94, "axial_b_MHz": {"HSE06": 7.19, "DD-PBE0": 6.02, "r²SCAN": 6.69, "PBEsol": 5.29}, "principal_values_in_HSE06_MHz": [28.8, 7.28, 7.28], "axis_of_b_in_HSE06": "0.58 0.58 -0.58", "notes_on_the_results": {"caution": ["Between the one k-point and the mesh, PBEsol differs by over a third in this shell's largest hyperfine coupling, so every method is rough there."]}}, {"nucleus": "⁷³Ge", "count": 3, "place_Å": "-1.37 1.46 -1.47", "from_the_nearest_atom_with_the_most_spin_Å": 2.48, "neighbours": "3 Ge at 2.42 to 2.45 Å and 1 Ag at 2.48 Å", "spin_on_each_atom": {"HSE06": 0.235, "DD-PBE0": 0.193, "r²SCAN": 0.212, "PBEsol": 0.167, "PBEsol on the mesh": 0.135}, "spin_in_its_sphere_in_HSE06": {"s": 0.021, "p": 0.12, "d": 0.003}, "isotropic_a_MHz": {"HSE06": -34.0, "DD-PBE0": -26.9, "r²SCAN": -30.4, "PBEsol": -24.2, "PBEsol on the mesh": -17.7}, "axial_b_MHz": {"HSE06": -6.25, "DD-PBE0": -4.99, "r²SCAN": -5.72, "PBEsol": -4.18, "PBEsol on the mesh": -3.23}, "principal_values_in_HSE06_MHz": [-46.5, -27.7, -27.7], "axis_of_b_in_HSE06": "0.63 -0.55 0.55"}, {"nucleus": "⁷³Ge", "count": 6, "place_Å": "4.26 1.42 4.23", "from_the_nearest_atom_with_the_most_spin_Å": 6.17, "neighbours": "4 Ge at 2.45 Å", "spin_on_each_atom": {"HSE06": 0.036, "DD-PBE0": 0.035, "r²SCAN": 0.036, "PBEsol": 0.034, "PBEsol on the mesh": 0.024}, "spin_in_its_sphere_in_HSE06": {"s": 0.003, "p": 0.02, "d": 0.001}, "isotropic_a_MHz": {"HSE06": -4.37, "DD-PBE0": -3.98, "r²SCAN": -4.99, "PBEsol": -4.08, "PBEsol on the mesh": -3.07}, "axial_b_MHz": {"HSE06": -1.11, "DD-PBE0": -1.04, "r²SCAN": -1.11, "PBEsol": -0.98, "PBEsol on the mesh": -0.66}, "principal_values_in_HSE06_MHz": [-6.59, -3.33, -3.2], "axis_of_b_in_HSE06": "0.60 0.48 0.64"}, {"nucleus": "⁷³Ge", "count": 1, "caution": "Some of these results are doubtful; see the notes after them.", "place_Å": "-1.41 -1.41 1.41", "from_the_nearest_atom_with_the_most_spin_Å": 2.44, "neighbours": "3 Ge at 2.43 Å and 1 Ag at 2.44 Å", "spin_on_each_atom": {"HSE06": 0.008, "DD-PBE0": 0.011, "r²SCAN": 0.006, "PBEsol": 0.014, "PBEsol on the mesh": 0.101}, "spin_in_its_sphere_in_HSE06": {"s": -0.003, "p": -0.003, "d": 0.005}, "isotropic_a_MHz": {"HSE06": 6.45, "DD-PBE0": 4.54, "r²SCAN": 4.68, "PBEsol": 3.5, "PBEsol on the mesh": -12.7}, "axial_b_MHz": {"HSE06": 0.01, "DD-PBE0": 0.03, "r²SCAN": 0.04, "PBEsol": 0.04, "PBEsol on the mesh": -2.4}, "principal_values_in_HSE06_MHz": [6.47, 6.44, 6.44], "notes_on_the_results": {"caution": ["Between the one k-point and the mesh, PBEsol differs by over a third in this shell's largest hyperfine coupling, so every method is rough there."]}}, {"nucleus": "⁷³Ge", "count": 6, "place_Å": "-2.80 0.02 -2.83", "from_the_nearest_atom_with_the_most_spin_Å": 3.99, "neighbours": "4 Ge at 2.45 to 2.46 Å", "spin_on_each_atom": {"HSE06": 0.041, "DD-PBE0": 0.04, "r²SCAN": 0.038, "PBEsol": 0.039, "PBEsol on the mesh": 0.028}, "spin_in_its_sphere_in_HSE06": {"s": 0.002, "p": 0.018, "d": 0.003}, "isotropic_a_MHz": {"HSE06": -3.52, "DD-PBE0": -3.47, "r²SCAN": -4.64, "PBEsol": -3.69, "PBEsol on the mesh": -2.62}, "axial_b_MHz": {"HSE06": -1.08, "DD-PBE0": -1.0, "r²SCAN": -1.03, "PBEsol": -0.93, "PBEsol on the mesh": -0.59}, "principal_values_in_HSE06_MHz": [-5.68, -2.58, -2.28], "axis_of_b_in_HSE06": "0.64 0.42 0.65"}, {"nucleus": "⁷³Ge", "count": 3, "place_Å": "-1.40 4.28 -4.28", "from_the_nearest_atom_with_the_most_spin_Å": 6.21, "neighbours": "4 Ge at 2.44 to 2.45 Å", "spin_on_each_atom": {"HSE06": 0.021, "DD-PBE0": 0.021, "r²SCAN": 0.022, "PBEsol": 0.02, "PBEsol on the mesh": 0.022}, "spin_in_its_sphere_in_HSE06": {"s": 0.002, "p": 0.012}, "isotropic_a_MHz": {"HSE06": -2.87, "DD-PBE0": -2.69, "r²SCAN": -3.23, "PBEsol": -2.71, "PBEsol on the mesh": -2.19}, "axial_b_MHz": {"HSE06": -0.66, "DD-PBE0": -0.62, "r²SCAN": -0.67, "PBEsol": -0.58, "PBEsol on the mesh": -0.61}, "principal_values_in_HSE06_MHz": [-4.19, -2.25, -2.18], "axis_of_b_in_HSE06": "0.64 -0.54 0.54"}, {"nucleus": "⁷³Ge", "count": 3, "place_Å": "-0.04 -2.83 2.83", "from_the_nearest_atom_with_the_most_spin_Å": 4.01, "neighbours": "4 Ge at 2.43 to 2.46 Å", "spin_on_each_atom": {"HSE06": 0.014, "DD-PBE0": 0.015, "r²SCAN": 0.016, "PBEsol": 0.016, "PBEsol on the mesh": 0.025}, "spin_in_its_sphere_in_HSE06": {"s": 0.001, "p": 0.008}, "isotropic_a_MHz": {"HSE06": -2.26, "DD-PBE0": -2.23, "r²SCAN": -2.78, "PBEsol": -2.39, "PBEsol on the mesh": -2.0}, "axial_b_MHz": {"HSE06": -0.43, "DD-PBE0": -0.43, "r²SCAN": -0.46, "PBEsol": -0.42, "PBEsol on the mesh": -0.55}, "principal_values_in_HSE06_MHz": [-3.12, -1.87, -1.81], "axis_of_b_in_HSE06": "0.71 -0.50 0.50"}, {"nucleus": "⁷³Ge", "count": 6, "place_Å": "-5.65 0.01 -5.68", "from_the_nearest_atom_with_the_most_spin_Å": 8.01, "neighbours": "4 Ge at 2.45 Å", "spin_on_each_atom": {"HSE06": 0.018, "DD-PBE0": 0.019, "r²SCAN": 0.019, "PBEsol": 0.019, "PBEsol on the mesh": 0.012}, "spin_in_its_sphere_in_HSE06": {"s": 0.001, "p": 0.011, "d": 0.001}, "isotropic_a_MHz": {"HSE06": -1.22, "DD-PBE0": -1.17, "r²SCAN": -1.73, "PBEsol": -1.36, "PBEsol on the mesh": -1.17}, "axial_b_MHz": {"HSE06": -0.58, "DD-PBE0": -0.6, "r²SCAN": -0.61, "PBEsol": -0.6, "PBEsol on the mesh": -0.34}, "principal_values_in_HSE06_MHz": [-2.39, -0.67, -0.61], "axis_of_b_in_HSE06": "0.67 0.32 0.67"}], "agreement_between_methods": {"about": "Each is against HSE06. The overlap is 1 − Σ|s − s′|/Σ(|s| + |s′|) over all atoms, and is 1 where their spins are the same. The counts and the mean are over the shells above that have a principal value of 5 MHz or more in HSE06, and the mean is of the changes' sizes, in the principal value whose axis lies nearest to that of HSE06's largest.", "DD-PBE0": {"overlap_of_the_atoms'_spins": 0.92, "shells_with_the_same_sign_of_a": "5 of 5", "same_strongest_shell": true, "mean_change_in_the_largest_principal_value_percent": 18}, "r²SCAN": {"overlap_of_the_atoms'_spins": 0.95, "shells_with_the_same_sign_of_a": "5 of 5", "same_strongest_shell": true, "mean_change_in_the_largest_principal_value_percent": 13}, "PBEsol": {"overlap_of_the_atoms'_spins": 0.86, "shells_with_the_same_sign_of_a": "5 of 5", "same_strongest_shell": true, "mean_change_in_the_largest_principal_value_percent": 28}}, "host_crystal": {"space_group": "Fd-3m", "primitive_cell_Å": ["0.0000 2.8289 -2.8289", "-2.8285 -2.8288 0.0000", "0.0000 2.8289 2.8289"], "supercell_matrix": [[3, 6, 3], [3, 0, 3], [3, 0, -3]], "nearest_image_Å": 17}, "run_times": ["a rough start in PBEsol or PBEsol+U, an HSE06 relaxation, and the couplings in HSE06 and then in the three other methods, and in PBEsol on a mesh, in VASP (216 atoms): 40,275 s on 32 vCPUs (AMD EPYC).", "a rough start in PBEsol or PBEsol+U and an HSE06 relaxation of the other state, in VASP (216 atoms): 32,948 s on 32 vCPUs (AMD EPYC)."]}